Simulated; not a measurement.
{"formula": "La2Rh2Ga", "space_group": "Cmce", "property": "plasma frequency and Fermi velocity", "method": {"name": "r²SCAN", "program": "The DFT code and BoltzTraP2 26.3.1", "known_error": "In our tests on 28 metals, its plasma frequencies missed the measured ones by 13% in the median and were mostly too high, most of all in the magnets Fe and FeSn, at 1.7 and 2.6 times the measured."}, "notes": ["BoltzTraP2 interpolated the bands from 1036 irreducible k-points. The sums over the Fermi surface are at 300 K, without spin–orbit coupling. The plasma frequency is Drude's, unscreened. All electrons are taken to have one mean free path λ, which isn't calculated. Correlations that make electrons heavier are left out."], "caution": "The crystal's structure or ground state is in some doubt; see the notes after the results.", "values": {"plasma_frequency_eV": 3.15, "rms_fermi_velocity_1e5_m_per_s": 3.12, "resistivity_times_mean_free_path_1e-16_ohm_m2": 16.6, "lowest_plasma_frequency_eV": 2.75, "highest_plasma_frequency_eV": 3.54, "resistivity_times_mean_free_path_along_best_axis_1e-16_ohm_m2": 13.6, "resistivity_times_mean_free_path_along_worst_axis_1e-16_ohm_m2": 20.3}, "structure": {"cell": {"a": 5.98, "b": 10.151, "c": 7.257}, "sites": [["La", "8f", 0, 0.1613, 0.4086], ["Rh", "8e", 0.25, 0.4014, 0.25], ["Ga", "4a", 0, 0, 0]], "relaxed_in": "r²SCAN", "starting_structure": "a calculated one from the Open Quantum Materials Database"}, "ground_state": {"method": "r²SCAN", "program": "dft", "energy_above_hull_meV_per_atom": 20, "magnetic_order": "none"}, "notes_on_the_results": {"notes": ["The plasma frequency is 3.54 eV along c, 3.12 along a and 2.75 along b, with a root mean square of 3.15.", "The resistivity times λ is 13.6 × 10⁻¹⁶ Ω m² along c, 17.3 along a and 20.3 along b, with a harmonic mean of 16.6.", "The remaining notes are on the crystal's structure and ground state.", "Another structure of this formula, one from Alexandria in space group C2/c, lies 18 meV per atom below the crystal."]}, "run_times": {"this_property": ["r²SCAN single point with band energies, 7 runs (10 atoms, 192 k-points): from 12 s (bands at 180 k-points) to 28 s (bands at 1,036 k-points) on 16 vCPUs (AMD EPYC), summing to 2.4 min.", "BoltzTraP2, band interpolation and Boltzmann transport, 4 runs (10 atoms, 6 bands): from 2 s (69 irreducible k-points) to 6 s (1,036 irreducible k-points) on 4 vCPUs (AMD EPYC), summing to 15 s.", "Together these used 39 vCPU-minutes."]}}